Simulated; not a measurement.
{"formula": "CuVO3", "space_group": "R-3", "property": "point defect", "of": {"defect": "Cu vacancy"}, "method": {"name": "HSE06 supercell at one k-point, with the atoms held where r²SCAN left them after a search in PBEsol, and corrected for its size", "program": "VASP 6.6.1, with our DFT code for the band gap and the permittivities, and pydefect 0.10.1 for the correction", "known_error": "This sort of defect wasn't checked systematically, but donors' levels deeper than 0.1 eV were 0.3 eV from measured ones on average, and anion vacancies' 0.5 eV."}, "notes": ["Charges from +1 to −1 were calculated, in a supercell of 80 atoms whose images lie 9.9 Å apart. There, at one mean-value k-point, away from Γ, VASP relaxed nine defect structures with PBEsol, and then, with r²SCAN, the best at each charge that the defect held. A relaxation stops, often at its first step in the second functional, once it is predicted to gain under 4 meV more in the first or 8 meV in the second, and that gain is counted. One that runs out of steps may have up to 50 meV left. The size correction (after Kumagai and Oba) uses a static permittivity of 17 to 46 by axis.", "The remaining notes are on the crystal's structure and ground state.", "r²SCAN puts Cu's and Ag's filled d levels too high, so such a compound's gap is typically 0.8 to 1.5 eV too narrow, and can close."], "caution": "Some of these results are doubtful; see the notes after them.", "values": {"host_band_gap_eV": 1.45, "stable_charges": null, "transition_levels": [{"charges": "0/-1", "above_valence_band_eV": null, "below_conduction_band_eV": null}]}, "structure": {"cell": {"a": 4.929, "c": 14.059}, "sites": [["Cu", "6c", 0, 0, 0.1415], ["V", "6c", 0, 0, 0.3552], ["O", "18f", 0.0078, 0.37, 0.9237]], "relaxed_in": "r²SCAN", "starting_structure": "a calculated one from the Materials Project"}, "ground_state": {"method": "r²SCAN", "program": "our DFT code", "energy_above_hull_meV_per_atom": 0, "magnetic_order": "none"}, "notes_on_the_results": {"notes": ["VASP then ran HSE06 on two of the defect's structures and on the perfect cell, with the atoms held. Those are the states that were stable in r²SCAN or might become so, and the hybrid hasn't tested any other charge. The valence-band top is the perfect cell's highest level, moved by r²SCAN's step from its k-point to the true top, and the gap of 1.5 eV is HSE06's by our DFT code.", "A carrier that is widely spread in r²SCAN isn't shown to be localised in the hybrid. In so small a cell its exchange with itself and the size correction then make its level too deep, so that isn't settled. In our tests such acceptors came out 0.15 to 0.35 eV deeper than measured.", "As the Fermi level rises through the gap, the defect's charge seems to go from 0 to −1. (0/−1) isn't settled, and came out 0.58 eV above the valence-band top and 0.87 eV below the conduction-band bottom. No positive state was found to be stable in the gap.", "Counting from the valence-band top, the study from r²SCAN's energies, in the same gap, has (0/−1) shallow, about 0.041 eV from the valence-band top by a hydrogen-like model.", "At a charge of −1, its 6 nearest O (at first 2.02 to 2.24 Å away) move about 0.1 Å outwards. At a charge of 0, with one unpaired electron and 30% of the atoms' spin on two Cu and two V, its 6 nearest O (at first 2.02 to 2.24 Å away) move about 0.1 Å outwards.", "At a charge of 0, HSE06 leaves a force of 1.1 eV/Å, net of any in the perfect cell, on an atom, so that state might gain up to some tenths of an eV by relaxing.", "At a charge of 0 the host's own atoms have taken moments in the hybrid, which the runs without spin lack. That can make it far too stable, so these levels and energies can't be trusted."]}, "run_times": {"this_property": ["Our DFT code, r²SCAN single point (10 atoms, 98 k-points): 5 s on 4 vCPUs (AMD EPYC).", "Our DFT code, HSE06 single point with band energies (10 atoms, 196 k-points, bands at 6 k-points): 85 s on 16 vCPUs (AMD EPYC).", "Our DFT code, r²SCAN single point with band energies (10 atoms, 200 k-points, bands at 4 k-points): 5 s on 4 vCPUs (AMD EPYC).", "Our DFT code, r²SCAN DFPT Γ-point phonons, permittivity and Born charges with their ground state (10 atoms, 432 k-points, further k-points of its own for the field's response): 3.4 min on 4 vCPUs (Intel Xeon Platinum 8259CL).", "pydefect, finite-size charge corrections, 8 runs: 2 to 3 s each on 4 vCPUs, summing to 19 s.", "Its runs, timed or not, include those on the perfect crystal, and the semilocal search for the defect's structures."]}}